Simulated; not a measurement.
{"formula": "AgCuS", "space_group": "Pnma", "property": "point defect", "of": {"defect": "interstitial H"}, "method": {"name": "r²SCAN supercell at one k-point, searched from several starting structures in PBEsol, corrected for its size, and set against HSE06's band edges", "program": "VASP 6.6.1, with our DFT code for the band edges and the permittivity, and pydefect 0.10.1 for the correction", "known_error": "Hydrogen's levels were 0.07 eV from measured ones on average in eight semiconductors; formation energies were 0.5 eV off for Schottky and Frenkel pairs, nearly all in halides, and a like calculation of neutral oxygen vacancies was 0.8 eV off."}, "notes": ["Charges from +1 to −1 were calculated, in a supercell of 48 atoms whose images lie 10.3 Å apart. There, at one mean-value k-point, away from Γ, VASP relaxed eleven defect structures with PBEsol, and then, with r²SCAN, the best at each charge that the defect held. A relaxation stops, often at its first step in the second functional, once it is predicted to gain under 4 meV more in the first or 8 meV in the second, and that gain is counted. One that runs out of steps may have up to 50 meV left. The size correction (after Kumagai and Oba) uses a static permittivity of 12 to 22 by axis.", "Aligned by the mean electrostatic potential, HSE06's valence-band top lies 0.68 eV below r²SCAN's, and its conduction-band bottom 0.12 eV below r²SCAN's, whose gap is 0.66 eV with the supercell's settings. Unless it is said below, a deep level stays put while those edges move, so its depth changes by that edge's shift.", "H₂ is taken as no richer than at 1000 K and 1 bar, and all else is at 0 K. Steam and hydrogen's other gaseous compounds are counted only as solids at 0 K, so in a crystal that hydrogen reduces easily the true formation energy is higher.", "Only its likeliest places were calculated, so a lower one may have been missed. Only the nearest neighbours are listed, so longer bonds may be left out.", "The remaining notes are on the crystal's structure and ground state.", "A measured crystal that otherwise matches it is reported with a distortion to a lower symmetry, which the calculated one lacks.", "r²SCAN puts Cu's and Ag's filled d levels too high, so such a compound's gap is typically 0.6 to 1.1 eV too narrow, and can close."], "values": {"host_band_gap_eV": 1.22, "stable_charges": [1, -1], "transition_levels": [{"charges": "+1/-1", "above_valence_band_eV": 0.61, "below_conduction_band_eV": 0.61}], "formation_energy_with_fermi_level_at_valence_band_top_eV": {"+1": 1.03, "-1": 2.25}, "formation_energy_with_fermi_level_in_mid_gap_eV": 1.64, "growth_for_these_energies": {"favours_the_defect": "most", "chemical_potentials_from_elements_at_0_K_eV": {"H": -0.71}, "in_equilibrium_with": ["H₂ gas at 1000 K and 1 bar"]}}, "structure": {"cell": {"a": 8.156, "b": 3.98, "c": 6.577}, "sites": [["Ag", "4c", 0.0127, 0.25, 0.1787], ["Cu", "4c", 0.24, 0.25, 0.8015], ["S", "4c", 0.2268, 0.25, 0.4519]], "relaxed_in": "r²SCAN", "starting_structure": "a measured one from the Crystallography Open Database"}, "ground_state": {"method": "r²SCAN", "program": "our DFT code", "energy_above_hull_meV_per_atom": 17, "magnetic_order": "none"}, "notes_on_the_results": {"notes": ["The level (+1/−1) takes more than one electron at once (negative U), and there the charge 0 lies 0.52 eV higher by a hydrogen-like estimate.", "At a charge of +1, it has 1 S at 1.38 Å. At a charge of −1, it has 2 Cu at 1.65 to 1.80 Å and 2 Ag at 2.10 Å.", "The remaining notes are on the crystal's structure and ground state.", "The crystal's relaxation began in space group Pmc2_1 with 12 atoms in the primitive cell, and ended within 0.03 Å of the higher symmetry of space group Pnma."]}, "run_times": {"this_property": ["Our DFT code, r²SCAN single point (12 atoms, 54 k-points): 10 s on 4 vCPUs (AMD EPYC).", "Our DFT code, HSE06 single point with band energies (12 atoms, 72 k-points, bands at 2 k-points): 2.3 min on 16 vCPUs (AMD EPYC).", "Our DFT code, r²SCAN single point with band energies (12 atoms, 108 k-points, bands at 4 k-points): 13 s on 4 vCPUs (AMD EPYC).", "Our DFT code, r²SCAN DFPT Γ-point phonons, permittivity and Born charges with their ground state (12 atoms, 200 k-points, further k-points of its own for the field's response): 2.1 min on 16 vCPUs (AMD EPYC).", "pydefect, finite-size charge corrections, 11 runs: 3 to 4 s each on 4 vCPUs (AMD EPYC), summing to 40 s.", "Its runs, timed or not, include those on the perfect crystal, and any on an element, but not those behind its hull of competing phases."]}}